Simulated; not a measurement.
{"formula": "CsHoSiS4", "space_group": "P2_12_12_1", "property": "second-order optical susceptibility", "method": {"name": "r²SCAN perturbation theory to third order, for the electrons at low frequency with the ions held, on the structure from r²SCAN+rVV10", "program": "Our DFT code, with our own scripts for the figures over directions", "known_error": "In our tests on 17 crystals with gaps over 1.5 eV in r²SCAN, a main entry was typically 15% from the one measured with infrared light and at worst 3 times it, in NaNO₂, and small entries were far rougher."}, "notes": ["The response has local fields but no excitons, and keeps r²SCAN's own gap, which is about 3.4 eV on its k-mesh, though a mesh can miss the band edges.", "d is half of χ⁽²⁾, in Voigt's notation with x, y and z along a, b and c. Symmetry, and Kleinman's at low frequency, gives the entries that aren't listed, and all change sign in the inverted crystal.", "A powder's d is Kurtz and Perry's root mean square over orientations, which ignores phase matching. The largest d is a size, without its sign.", "The tests that give the known error had no compound of Ho.", "The remaining notes are on the crystal's structure and ground state.", "Ho is calculated as trivalent, with its 4f electrons held in the core, so their moment and levels are left out. Its PAW file is pslibrary's, regenerated with an added f projector that was set by agreement with VASP.", "The gap in r²SCAN+rVV10 is usually too narrow, but the 4f levels that are left out, above all Pr's and Tb's, can really lie inside a wide gap, and make the real one narrower still."], "values": {"powder_d_pm_per_V": 0.6, "largest_d_with_pump_and_harmonic_polarised_alike_pm_per_V": 0.81, "light_polarised_for_that_d": "at θ = 55° from z and φ = 45° from x", "d_pm_per_V": {"d14": -0.71}, "refractive_indices_for_light_polarised": {"along a": 2.16, "along b": 2.12, "along c": 1.953}, "miller_ratio_pm_per_V": 0.016}, "structure": {"cell": {"a": 6.283, "b": 6.644, "c": 17.547}, "sites": [["Cs", "4a", -0.0002, 0.0101, 0.0311], ["Ho", "4a", 0.2076, 0.5183, 0.7281], ["Si", "4a", 0.2099, 0.0202, 0.3328], ["S", "4a", 0.0564, 0.5154, 0.0952], ["S", "4a", 0.0648, 0.7469, 0.8533], ["S", "4a", 0.1029, 0.246, 0.8443], ["S", "4a", 0.1072, 0.0756, 0.2198]], "relaxed_in": "r²SCAN+rVV10", "starting_structure": "a measured one from the Crystallography Open Database"}, "ground_state": {"method": "r²SCAN+rVV10", "program": "our DFT code", "energy_above_hull_meV_per_atom": 0, "magnetic_order_without_4f_moments": "none"}, "notes_on_the_results": {"notes": ["Miller's ratio is the powder's d over the cube of the mean linear susceptibility. The run bounds its own numerical error at 0.02 pm/V in an entry of d.", "The remaining notes are on the crystal's structure and ground state.", "An estimate puts this formula's other structure higher. It rests on a stored DFT result in our DFT code's r²SCAN, shifted by a fit to the scale of our DFT code's r²SCAN+rVV10. Only the shift depends on a structure that a learned potential relaxed."]}, "run_times": {"this_property": ["Our DFT code, r²SCAN DFPT Raman tensors and χ⁽²⁾ with their ground state (28 atoms, 9 k-points, 72-point k-mesh for the field's response in a reduced basis): 21 min on 16 vCPUs (AMD EPYC)."]}}